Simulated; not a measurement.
{"formula": "SrMg2Au4Al", "space_group": "R-3m", "property": "Bader charges", "method": {"name": "r²SCAN, with Bader's analysis of the density", "program": "our DFT code", "known_error": "In our tests on over 100 crystals, our DFT code's and VASP's mean charges of an element differed by 0.01 e in the median, and by about 0.3 e at most, in perchlorates, where our DFT code's match a calculation with all the electrons."}, "notes": ["Sites are numbered by element in the order of the structure's list, and are given only where an element's atoms differ by 0.05 e or more.", "A Bader charge is not an oxidation state: in a salt it's usually smaller, and in an alloy it also counts how the atoms share the space.", "Our own script averages the atoms' charges, and gives any maximum of the density on a bond between two like atoms of a non-metal or metalloid to those atoms.", "Electrons between the atoms, as in an electride, count as an atom's unless the density has a maximum there.", "The values leave out spin–orbit coupling."], "values": {"mean_charges_e": {"Sr": 1.43, "Mg": 1.59, "Au": -1.59, "Al": 1.76}, "charges_of_unlike_sites_e": {"Au1": -1.44, "Au2": -1.74}, "mean_basin_volumes_Å3": {"Sr": 20.1, "Mg": 6.3, "Au": 31.3, "Al": 7.5}}, "structure": {"cell": {"a": 4.519, "c": 28.086}, "sites": [["Sr", "3a", 0, 0, 0], ["Mg", "6c", 0, 0, 0.2369], ["Au", "6c", 0, 0, 0.1364], ["Au", "6c", 0, 0, 0.4052], ["Al", "3b", 0, 0, 0.5]], "relaxed_in": "r²SCAN", "starting_structure": "a calculated one from the Alexandria database"}, "ground_state": {"method": "r²SCAN", "program": "our DFT code", "energy_above_hull_meV_per_atom": 87, "magnetic_order": "none"}, "run_times": {"this_property": ["Our DFT code, r²SCAN single point with Bader charges (8 atoms, 578 k-points): 40 s on 4 vCPUs (Intel Xeon)."]}}